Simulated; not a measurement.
{"formula": "Tl2USnSe4", "space_group": "P2/m", "property": "orbital make-up of the electronic states", "method": {"name": "r²SCAN+rVV10, with Löwdin's projections of the states", "program": "our DFT code", "known_error": "In our tests on 61 crystals, our DFT code and VASP agreed within 0.05 eV on a centre and 1 point on a share nine times in ten, but another choice of orbitals often changes a share by 10 to 60% of itself, and typically moves a centre by 0.1 eV, or by 0.3 for an early metal's d and 0.7 for a metal's p."}, "notes": ["Our DFT code projects the states on free atoms' orbitals, made orthogonal by Löwdin's method, and our own script averages over energy, so counts and shares are approximate.", "A shell's centre is the mean energy of the middle 80% of its filled states, over all its element's atoms, and its marks are the means around their 10% and 90% points. Its count includes its share of the bonds, so a formally empty shell has one too.", "Energies are from the valence-band top, and states are counted down to −12 eV, or −17 for Tl 6s, Tl 6p, U 6d, Sn 5s, Sn 5p and Se 4p. A shell may have gaps between its marks, so its centre is a mean and needn't be a level. Weight in a distant band can pull a mark far out, and the centre too.", "In reality the 5f states of U are much changed by spin–orbit coupling and by correlation, which are left out, so their figures are only a rough guide.", "The shares of the highest filled and the lowest empty state are means over any states that are degenerate with them. Those within 0.3 eV can differ, since a flatter band nearby can outweigh that state.", "The rest of the states lies in shells that aren't named, such as most elements' outer s, or in no orbital, as between the atoms. Most metals' empty p shells aren't projected on, so their neighbours' counts and shares take in part of that weight.", "The d shell of U is wide enough to take in part of the neighbours' states, so its weight in the filled states can be too high.", "These states are calculated without spin–orbit coupling, which would split Se 4p, Sn 5p and Tl 6p, and could mix or swap the make-up of the band edges.", "The remaining notes are on the crystal's structure and ground state.", "A partly filled 5f shell has several states in r²SCAN, and a calculation can end in one that is up to 0.1 eV per atom above the lowest, with another gap and another ranking of the magnetic orders.", "The ground state's moments on uranium are the spins alone, without the orbital moments that spin–orbit coupling brings. The real moments on uranium, and their order, may be quite different, or they may vanish.", "r²SCAN puts the filled 5f levels of uranium too high and the empty ones too low, so the real gap may be much wider than r²SCAN's. The ground state leaves out spin–orbit coupling, which may narrow or close its gap.", "r²SCAN+rVV10 can choose the wrong magnetic order, or give one to a crystal that really has none."], "caution": "The crystal's structure or ground state is in some doubt; see the notes after the results.", "values": {"filled_shells": {"Tl 6s": {"electrons_per_atom": 1.9, "centre_eV": -5.06, "lower_mark_eV": -6.4, "upper_mark_eV": -1.5}, "Tl 6p": {"electrons_per_atom": 0.9, "centre_eV": null, "lower_mark_eV": null, "upper_mark_eV": -1.7}, "U 6d": {"electrons_per_atom": 2.4, "centre_eV": null, "lower_mark_eV": null, "upper_mark_eV": -1.1}, "U 5f": {"electrons_per_atom": 2.9, "centre_eV": -0.9, "lower_mark_eV": -2.4, "upper_mark_eV": -0.3}, "Sn 5s": {"electrons_per_atom": 1.9, "centre_eV": -5.56, "lower_mark_eV": -8.4, "upper_mark_eV": -0.6}, "Sn 5p": {"electrons_per_atom": 1.7, "centre_eV": null, "lower_mark_eV": null, "upper_mark_eV": -2.2}, "Se 4p": {"electrons_per_atom": 4.4, "centre_eV": -2.79, "lower_mark_eV": -5.1, "upper_mark_eV": -1.4}}, "shares_within_0.3_eV_of_the_valence_band_top_percent": {"U 5f": 63, "Se 4p": 22, "Sn 5s": 5, "U 6d": 4, "Tl 6s": 3, "Tl 6p": 1, "the rest": 1}, "shares_within_0.3_eV_of_the_conduction_band_bottom_percent": {"U 5f": 77, "Se 4p": 12, "Tl 6p": 6, "U 6d": 1, "Sn 5p": 1, "Sn 5s": 1, "the rest": 3}, "shares_of_the_highest_filled_state_percent": {"Se 4p": 57, "Sn 5s": 24, "U 5f": 9, "Tl 6s": 7, "Tl 6p": 1, "the rest": 3}, "shares_of_the_lowest_empty_state_percent": {"U 5f": 85, "Tl 6p": 6, "Se 4p": 6, "the rest": 4}, "other_spins_edge_below_the_valence_band_top_eV": 0.09, "other_spins_edge_above_the_conduction_band_bottom_eV": 0.52, "top_and_bottom_have_opposite_spins": true}, "structure": {"cell": {"a": 7.418, "b": 4.252, "c": 7.866, "beta": 107.58}, "sites": [["Tl", "1a", 0, 0, 0], ["Tl", "1e", 0.5, 0.5, 0], ["U", "1f", 0, 0.5, 0.5], ["Sn", "1g", 0.5, 0, 0.5], ["Se", "2m", 0.2255, 0, 0.7075], ["Se", "2n", 0.2455, 0.5, 0.2911]], "relaxed_in": "r²SCAN+rVV10", "starting_structure": "a calculated one from the Alexandria database"}, "ground_state": {"method": "r²SCAN+rVV10", "program": "our DFT code", "energy_above_hull_meV_per_atom": 8, "magnetic_order": "ferromagnetic", "kind_of_order_is_decided_in_this_method": false}, "notes_on_the_results": {"notes": ["Part of Tl 6p lies far down, among the s bands, which pull its lower mark down to −13.0 eV, and can pull its centre too, which comes out at −4.65 eV, so neither is given as a value.", "Part of U 6d lies far down, among the s bands, which pull its lower mark down to −13.1 eV, and can pull its centre too, which comes out at −4.40 eV, so neither is given as a value.", "Part of Sn 5p lies far down, among the s bands, which pull its lower mark down to −12.1 eV, and can pull its centre too, which comes out at −4.25 eV, so neither is given as a value.", "The remaining notes are on the crystal's structure and ground state.", "The magnetic order is undecided, since the states that were compared may fill their orbitals differently."]}, "run_times": {"this_property": ["Our DFT code, r²SCAN+rVV10 single point with density of states (8 atoms, 112 k-points, 832-point k-mesh for the density of states, spin-polarised): 68 s on 16 vCPUs (Intel Xeon)."]}}